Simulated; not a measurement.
{"property": "capture of carriers at a defect's level", "host": "α-quartz SiO₂", "formula": "SiO2", "space_group": "P3_221", "defect": "C on a site of O next to Zr on a site of Si", "symbol": "C_O–Zr_Si", "level": "(+2/+1)", "series": ["Capture at the levels of C_O–Zr_Si in α-quartz SiO₂", "Capture at the (+2/+1) level of C_O in α-quartz SiO₂, alone and with a neighbouring defect", "Capture at the (+2/+1) level of Zr_Si in α-quartz SiO₂, alone and with a neighbouring defect"], "method": "Every value is calculated by DFT, and not measured, in our plane-wave PAW DFT code. Each is under its method's name: the screened hybrid HSE06; DD-r²SCAN, which is r²SCAN with a share of 1/ε∞ = 0.417 of unscreened exact exchange; the middle-range hybrid HISS; or plain r²SCAN, whose gap is too narrow. The cell has 144 sites, on r²SCAN's lattice, with one mean-value k-point and smooth cutoffs centred on 510 eV (HSE06 and HISS) and 540 eV (DD-r²SCAN and r²SCAN). Each charge's start came from a search of many sites, shapes and spins in r²SCAN and HSE06, on an earlier build. HSE06 relaxed those starts. To find two states that a downhill path joins, one charge's structure is then given the other charge and relaxed. Each method relaxed both states at those spins, and followed each along the line through the minima, with closed shells kept unpolarised. Lower electronic states were searched for at both minima's structures, and not at the other points. The points take a looser SCF tolerance than the default, which moved a test's energy by under 0.2 meV. Where the carrier leaves its orbital on the defect, the difference of the two curves is extended as a straight line. Levels have Kumagai and Oba's correction (Phys. Rev. B 89, 195205), and count from that method's own band edges. The ions beyond the cell are added, as a second vibration that a point charge displaces, to the relaxation energies, Huang–Rhys factors, light, barriers and cross-sections. Cross-sections follow Alkauskas, Yan and Van de Walle (Phys. Rev. B 90, 075202), on each method's anharmonic curves. All take HSE06's electron–phonon coupling with the bands within 26 meV of the edge, uncorrected for the cell's charge, and a point charge's Sommerfeld factor at HSE06's harmonic mean mass. That analysis is by our own code. There is no spin–orbit coupling, dispersion term, vibrational entropy or narrowing of the gap by vibrations.", "lab_check": {"result": "This kind missed most of the marks that were set before it was compared with measurements. Only its levels passed. The figures are HSE06's, mostly for Si, Ge and GaN, and no gate oxide or silicon nitride was checked.", "levels": "Passed in HSE06 and DD-r²SCAN, and missed in the other two. 55 of 57 were found, and missed by 0.13 eV on average (10% of the gap), and by up to 0.67. DD-r²SCAN's missed by 0.13, HISS's by 0.18 and r²SCAN's by 0.28. Differences within a host missed by 0.14 eV, which is 90% of their mean size, though those over 0.2 eV had the right sign in 93% of pairs. The only three in oxides (Ga₂O₃ and ZnO) were all about 0.4 eV too shallow (34 to 71% of their depth). HSE06's gaps of GaN and AlN are 8% too narrow, and the other hybrids' 5 to 16% too wide. Oxides' gaps may be further off.", "relaxation_energies": "Missed. 20 were too large by 0.17 eV on average (53% of the measured mean), as an offset and not a factor, and the other hybrids' were larger still. In GaN about 0.07 eV of that comes from how the measured ones are defined. Changes within a host were good to 28%, and those over 0.1 eV had the right sign in 96% of pairs. Ten phonon energies were 37% too low, largely as they leave out the ions beyond the cell.", "light": "Missed. All 16 energies were too low, by 0.45 eV on average (17%; DD-r²SCAN's missed by 12% and HISS's by 11%) and by up to 1.3 in ZnO, though changes over 0.2 eV within a host all had the right sign. Ten widths in GaN were within 11% on average, but their order was unreliable.", "cross_sections": "Missed badly. 30 of 44 got a value. The 16 that release under three times their relaxation energy were off by a median factor of 10, and by up to 10⁵. The other 14 were off by a median factor of about 6,000, and by up to 10¹⁰ or more, nearly all too low, as were all 7 at attractive centres.", "barriers": "Missed. The cross-sections' own had a value for only 11, which missed by 0.02 eV on average, or as much as their size. Of the 16 classical barriers on the curves, 8 were under 0.1 eV, and the rest were 0.12 to 2.3 eV. So a high barrier or a small cross-section here doesn't show that the real capture is slow."}, "known_error": "A random sample, of 69 levels of 25 defects, was repeated in HSE06 in a cell about twice as large, at one k-point. In gaps over 2 eV the levels moved by 0.3% of the gap on average, the relaxation energies by 1.5% of their mean and the barriers by 5% of theirs. In narrower gaps those were 1.3%, 7% and 27%, the last mostly in a few cases. Cross-sections typically moved under twofold, but at worst by over 10⁵ (in Ge). By the later, fuller set of those repeats, about one in nine distances between the minima, and one in seven Huang–Rhys factors, moved by 10% or more. Searching 26 crossings in all coordinates changed their barriers by about 20% of their mean, and lowered 5 by over 0.1 eV. In a small cell, VASP's HSE06 repeated 172 sums of the two relaxation energies to 0.3% of their mean in the wider gaps, and to 0.5% in the narrower. In one more it ended in another electronic state, and was 55% higher. A barrier that rests on an extended curve is rough. Searching 61 defects again, with three times the random moves, found a lower state at 7 of their 183 stable charges (4%).", "definitions": "Q is the mass-weighted distance along the straight line from the higher charge's minimum (x = 0) to the lower's (x = 1). A charge's relaxation energy is its energy at the other's structure above its own minimum. Its phonon energy is from the cell's curvature along Q about that minimum, and its Huang–Rhys factor counts the phonons in its relaxation. A barrier on the curves is the least classical energy at which the two states meet, with the carrier at its band's edge. Tunnelling or a crossing off the line can make a real activation energy far lower, and a repulsive centre's field adds to it. Marcus's is (released − λ)²/4λ, for the mean relaxation energy λ, where the two are within twofold. A capture is inverted if it releases more than the final charge's relaxation energy. Light's energies are vertical ones, between the level and that band's edge. They're given where they lie in the gap and both charges keep the carrier on the defect, and don't show that it glows. A width is at half height, for a Gaussian. It takes one vibration along the line for all those in the cell, and so is narrower than they would give wherever soft and stiff ones both take part. A cross-section is for direct capture by many phonons alone, into one final structure, and is the coefficient over √(3kT/m), with the density-of-states mass. It leaves out capture through excited or hydrogen-like states, other vibrations, Auger capture and light, so a real one can be far larger. The carrier is taken to be in its band, though many oxides trap holes by themselves. A host's atom between the sites, with an empty site beside it, has sometimes just swung aside by about 1 Å, with its bonds whole. A small v is a vacancy.", "notes_with_values_in_HSE06_unless_they_name_another_method": ["Some of these results are doubtful; see the notes after them."], "band_gap_eV": {"HSE06": 7.82, "DD-r²SCAN": 10.58, "HISS": 8.97, "r²SCAN": 6.61}, "level_above_valence_band_eV": {"HSE06": 2.44, "DD-r²SCAN": 3.94, "HISS": 3.06, "r²SCAN": 1.54}, "distance_between_the_minima_u½Å": {"HSE06": 3.05, "DD-r²SCAN": 3.21, "HISS": 3.23, "r²SCAN": 3.26}, "longest_move_of_an_atom_Å": {"HSE06": 0.16, "DD-r²SCAN": 0.17, "HISS": 0.18, "r²SCAN": 0.18}, "part_of_each_relaxation_energy_from_ions_beyond_the_cell_eV": 0.33, "states": [{"charge": 2, "net_spin_μB": 0, "structure_in_HSE06": "One C lies 0.82 Å from a 2-fold site of O, with 1 O at 1.26 Å, 1 Si at 1.91 Å and 1 Zr at 2.24 Å. One Zr lies between the sites, with 5 O at 1.87 to 2.60 Å and 1 C at 2.24 Å. A 4-fold site of Si is empty, 1.40 Å from the C and 1.70 Å from the Zr. Those two atoms are 2.25 Å apart.", "relaxation_energy_eV": {"HSE06": 1.33, "DD-r²SCAN": 1.47, "HISS": 1.44, "r²SCAN": 1.26}, "phonon_energy_meV": {"HSE06": 30, "DD-r²SCAN": 30, "HISS": 29, "r²SCAN": 27}, "Huang_Rhys_factor": {"HSE06": 36.0, "DD-r²SCAN": 41.0, "HISS": 40.0, "r²SCAN": 37.0}}, {"charge": 1, "net_spin_μB": 1, "structure_in_HSE06": "One C lies 0.77 Å from a 2-fold site of O, with 1 O at 1.35 Å, 1 Si at 1.82 Å and 1 Zr at 2.14 Å. One Zr lies between the sites, with 5 O at 1.89 to 2.59 Å and 1 C at 2.14 Å. A 4-fold site of Si is empty, 1.52 Å from the C and 1.57 Å from the Zr. Those two atoms are 2.14 Å apart.", "relaxation_energy_eV": {"HSE06": 1.32, "DD-r²SCAN": 1.44, "HISS": 1.42, "r²SCAN": 1.27}, "phonon_energy_meV": {"HSE06": 30, "DD-r²SCAN": 31, "HISS": 30, "r²SCAN": 28}, "Huang_Rhys_factor": {"HSE06": 35.0, "DD-r²SCAN": 39.0, "HISS": 39.0, "r²SCAN": 37.0}}], "electron_capture": {"reaction": "C_O–Zr_Si(+2) + e⁻ → C_O–Zr_Si(+1)", "centre": "attractive", "energy_released_eV": {"HSE06": 5.38, "DD-r²SCAN": 6.64, "HISS": 5.92, "r²SCAN": 5.07}, "barrier_rests_on_an_extended_curve_in": "HISS and r²SCAN", "barrier_on_the_curves_eV": {"HSE06": "over 2.5", "DD-r²SCAN": "over 2.5", "HISS": "over 2.5", "r²SCAN": "over 2.5"}, "Marcus's_barrier_eV": {"HSE06": "over 2.5", "DD-r²SCAN": "over 2.5", "HISS": "over 2.5", "r²SCAN": "over 2.5"}, "emitted_light_eV": {"HSE06": 4.06, "DD-r²SCAN": 5.19, "HISS": 4.5, "r²SCAN": 3.8}, "its_width_at_0_K_eV": {"HSE06": 0.62, "DD-r²SCAN": 0.63, "HISS": 0.63, "r²SCAN": 0.6}, "absorbed_light_that_frees_the_carrier_eV": {"HSE06": 6.71, "DD-r²SCAN": 8.11, "HISS": 7.36, "r²SCAN": 6.32}, "doubts_on_the_cross_section": "In HSE06 the capture releases over three times its relaxation energy, where one vibration gives far too little, and other routes usually take over. An attractive centre often captures much faster through its hydrogen-like states.", "direct_multiphonon_cross_section_at_300_K_cm²": {"HSE06": "under 1e-24", "DD-r²SCAN": "under 1e-24", "HISS": "under 1e-24", "r²SCAN": "under 1e-24"}, "in_HSE06": {"coupling_eV_per_u½Å": 0.036, "coupling_taken_at": "C_O–Zr_Si(+1)", "Sommerfeld_factor_at_300_K": 51.0}}, "hole_capture": {"reaction": "C_O–Zr_Si(+1) + h⁺ → C_O–Zr_Si(+2)", "centre": "repulsive", "energy_released_eV": {"HSE06": 2.44, "DD-r²SCAN": 3.94, "HISS": 3.06, "r²SCAN": 1.54}, "barrier_on_the_curves_eV": {"r²SCAN": 0.02}, "Marcus's_barrier_eV": {"HSE06": 0.24, "DD-r²SCAN": 1.06, "HISS": 0.47, "r²SCAN": 0.02}, "emitted_light_eV": {"HSE06": 1.11, "DD-r²SCAN": 2.47, "HISS": 1.62, "r²SCAN": 0.28}, "its_width_at_0_K_eV": {"HSE06": 0.63, "DD-r²SCAN": 0.65, "HISS": 0.64}, "absorbed_light_that_frees_the_carrier_eV": {"HSE06": 3.76, "DD-r²SCAN": 5.39, "HISS": 4.47, "r²SCAN": 2.81}, "doubts_on_the_cross_section": "A point charge overstates the repulsion of so heavy or weakly screened a carrier.", "direct_multiphonon_cross_section_at_300_K_cm²": {"HSE06": "under 1e-24", "DD-r²SCAN": "under 1e-24", "HISS": "under 1e-24"}, "in_HSE06": {"coupling_eV_per_u½Å": 0.0062, "coupling_taken_at": "C_O–Zr_Si(+1)", "Sommerfeld_factor_at_300_K": 4.2e-10}}, "agreement_between_methods": {"the_level_lies": {"in the gap's lower half": "HSE06, DD-r²SCAN, HISS and r²SCAN"}, "the_lower_barrier_on_the_curves_is": {"the hole's": "HSE06, DD-r²SCAN, HISS and r²SCAN"}, "the_electron's_capture_is": {"inverted": "HSE06, DD-r²SCAN, HISS and r²SCAN"}, "the_hole's_capture_is": {"inverted": "HSE06, DD-r²SCAN, HISS and r²SCAN"}, "range_of_λ_among_the_hybrids_as_percent_of_its_mean": 9}, "atoms_in_HSE06": {"orbital_that_takes_the_carrier": "By Löwdin's projections at x = 0.5 and one k-point, which can make like atoms differ, it has 52% on C1 (mostly p), 16% on O1 (mostly p) and 14% on Zr1 (mostly d), and 0% on the half of the atoms that is furthest from the defect.", "bonds_and_near_distances_that_change_most_Å_from_+2_to_+1": ["Zr1–O1 3.009 → 2.896", "C1–Zr1 2.245 → 2.135", "Si1–C1 1.915 → 1.821", "O4–Zr1 2.274 → 2.366", "C1–O1 1.259 → 1.349", "Si2–O1 1.735 → 1.647"], "columns": "atom | place at x = 0, in Å from the defect's middle | move to x = 1, in Å | moments at x = 0 and 1, in μB | Bader charges likewise", "nearest_atoms": ["C1 | 0.26 -1.07 0.17 | -0.10 -0.09 -0.01 | 0.00 0.50 | -0.05 -0.60", "Zr1 | -0.83 0.78 -0.51 | 0.12 -0.10 0.00 | 0.00 0.12 | 2.60 2.53", "O1 | 1.03 -0.91 1.16 | 0.09 -0.01 -0.08 | 0.00 0.14 | -1.33 -1.40", "O2 | 0.95 1.09 -1.20 | 0.09 0.03 -0.02 | 0.00 0.03 | -1.43 -1.47", "O3 | -0.59 1.66 1.13 | 0.03 -0.02 0.00 | 0.00 0.01 | -1.42 -1.45", "Si1 | -0.20 -2.26 -1.25 | -0.02 0.00 0.02 | 0.00 0.08 | 3.23 3.22", "O4 | -1.45 2.22 -2.15 | 0.01 -0.02 0.00 | 0.00 0.00 | -1.65 -1.66", "Si2 | 1.96 -1.99 2.14 | -0.04 0.06 -0.04 | 0.00 0.02 | 3.33 3.34", "O5 | 2.10 -3.16 1.08 | -0.01 -0.08 0.13 | 0.00 0.00 | -1.67 -1.68", "O6 | -3.23 -0.36 1.36 | -0.11 -0.02 0.12 | 0.00 0.00 | -1.68 -1.68"]}, "curves_in_HSE06": {"columns": "x | Q in u½Å | the cell's energy in eV above its own minimum, of C_O–Zr_Si(+2) | of C_O–Zr_Si(+1). Brackets mark a point that the curve leaves out, as one charge's electrons are changing their state there or before it, and a dash one that wasn't obtained.", "points": ["-1.68 | -5.12 | 2.590 | 6.175", "-1.21 | -3.71 | 1.391 | 4.420", "-0.79 | -2.40 | 0.593 | 2.981", "-0.38 | -1.15 | 0.138 | 1.824", "0.00 | 0.00 | 0.000 | 0.988", "0.25 | 0.76 | 0.062 | 0.564", "0.50 | 1.53 | 0.249 | 0.254", "0.75 | 2.29 | 0.562 | 0.064", "1.00 | 3.05 | 0.999 | 0.000", "1.37 | 4.19 | 1.874 | 0.143", "1.76 | 5.37 | 3.050 | 0.602", "2.15 | 6.57 | 4.489 | 1.400", "2.57 | 7.84 | (6.157) | 2.598"]}, "host_crystal": {"primitive_cell_Å": ["4.9192 0.0000 0.0000", "-2.4596 4.2602 0.0000", "0.0000 0.0000 5.4160"], "supercell_matrix": [[-2, 1, 0], [-2, -3, 0], [2, 1, 2]], "nearest_image_Å": 13, "means_over_directions_in_r²SCAN": {"optical_permittivity": 2.4, "static_permittivity": 4.5, "mean_longitudinal_optical_phonon_meV": 124}, "masses_of_one_band_and_valley_in_HSE06": {"electron": {"density_of_states": 0.49, "harmonic_mean": 0.49}, "hole": {"density_of_states": 4.2, "harmonic_mean": 3.0}}}, "notes_on_the_results": {"notes_with_values_in_HSE06_unless_they_name_another_method": ["In C_O–Zr_Si(+2), Zr has left its site.", "At the other charge's structure C_O–Zr_Si(+2) has a lower electronic state than the one whose values are given: by 0.11 eV in DD-r²SCAN (net spin 0 μB) and 0.06 eV in r²SCAN (net spin 0 μB).", "In C_O–Zr_Si(+1), Zr has left its site.", "The search for starts, in HSE06 or r²SCAN, met a state a little under its own lowest C_O–Zr_Si(+1), at this charge or another, in which the host had rearranged further or another defect had formed. That state wasn't taken as a start.", "A level that involves a strongly relaxed state can depend on the cell. "]}, "run_times": ["HSE06 relaxation and search for lower electronic states in our DFT code, 3 runs (144 atoms): 22 to 34 s each on one H100.", "HSE06 in our DFT code: both charges' relaxations, the points of both curves, and the searches for lower electronic states (144 atoms): 151 s on one H100.", "HSE06 relaxation of the perfect supercell, and band edges in the primitive cell, in our DFT code (144 atoms): 15 s on one H200.", "HSE06 electron–phonon couplings with the band edges in our DFT code (144 atoms): 111 s on one H100.", "DD-r²SCAN in our DFT code: both charges' relaxations, the points of both curves, and the searches for lower electronic states (144 atoms): 259 s on one H100.", "DD-r²SCAN relaxation of the perfect supercell, and band edges in the primitive cell, in our DFT code (144 atoms): 14 s on one H200.", "HISS in our DFT code: both charges' relaxations, the points of both curves, and the searches for lower electronic states (144 atoms): 235 s on one H100.", "HISS relaxation of the perfect supercell, and band edges in the primitive cell, in our DFT code (144 atoms): 24 s on one H200.", "r²SCAN in our DFT code: both charges' relaxations, the points of both curves, and the searches for lower electronic states (144 atoms): 986 s on 32 vCPUs (AMD EPYC 9755).", "r²SCAN relaxation of the perfect supercell, and band edges in the primitive cell, in our DFT code (144 atoms): 10 s on 32 vCPUs (AMD EPYC)."]}